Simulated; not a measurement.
{"step": "CHCC* → CH* + C2*", "face": "TaSi₂(10-12)", "about": "Part of a network of reactions for the thermal atomic layer deposition of TaSi2 on itself. The slab was cut from the crystal at rev-vdW-DF2's lattice (a = 4.800, c = 6.586 Å), and is 7.6 Å thick, with its lowest 52% of atoms held and Si outermost. In rev-vdW-DF2 it had the lowest surface energy of 24 endings of 6 low-index faces that aren't polar, each in its smallest cell, at chemical potentials midway between those of the film's equilibria with its two neighbouring solids. In rev-vdW-DF2's tests of this slab with Cl, CO and an adatom, a finer k-mesh than the energies' moved an energy of adsorption by up to 0.009 eV (0.6%), a wider cell (where the site was the same) by 0.01 eV (0.7%), and more held layers by 0.06 eV (3.8%), where the percentages are of those energies' mean size.", "method": "Plane-wave PAW DFT in our DFT code. rev-vdW-DF2 made the structures and vibrations, from starts that learned potentials proposed, and r²SCAN+rVV10, optB88-vdW and RPBE are single points on those structures. optB88-vdW is close kin to rev-vdW-DF2, so their agreement shows little, and RPBE has no dispersion, so it binds large fragments too weakly. A star marks what is adsorbed. Each fragment is alone in its cell on a clean face, where a film that grows is crowded and rough. Energies are electronic, with no zero-point energy unless they say so. The slab is Ta27Si60, with its lowest 45 atoms held, in a cell of 1.53 nm² by 22.5 Å, with a dipole correction. Its k-mesh is 2×2 shifted for structures and 3×3 shifted for energies, which are extrapolated from a Gaussian smearing of 0.2 eV. Each energy had a search for lower electronic states. rev-vdW-DF2's also tested for a magnet, and the other methods have spin only where it found one. Wavenumbers are with the slab held still, so by the reduced mass the stretch of a bond to one of its atoms is too low, by up to about half where that atom is much the lighter. Reactants and products are each at their lowest found, and apart, from runs that aren't among those timed here. Atoms count as bonded within 1.22 times the sum of their covalent radii plus 0.1 Å, and hollows of different stacking aren't told apart.", "search": "The learned potential PET-MAD began 18 scans and 40 guesses with the bonds half made, and refined the lowest, which it also tried at 24 other places. Another learned potential climbed from 32 copies of the lowest tops. DFT tried 2 of the lowest paths, and a lower one may exist. Moves between sites and conformers are taken to be faster than the step. One calculator jumped between all these structures, which is the likely cause of any warning on its trajectory's energy.", "known_errors": ["Against 15 barriers of small molecules on Ru, Rh, Ir and NiAl, derived from measurements (three are those of functionals that match molecular beams, one of them RPBE), the mean absolute error was 0.41 eV (46% of the mean size) in rev-vdW-DF2, 0.50 (55%) in r²SCAN+rVV10, 0.35 (39%) in optB88-vdW and 0.16 (18%) in RPBE. On average rev-vdW-DF2 put the 7 from the gas 0.56 eV (77%) too low, the 5 splittings on the surface 0.29 eV (31%) too low and the 3 recombinations 0.28 eV (22%) too high. In rev-vdW-DF2, 29 differences between them of over 0.2 eV (0.87 on average) were 58% off, and 86% had the right sign. So rev-vdW-DF2 missed our pass mark (0.2 eV and 25%, with differences under 50% off and 85% right in sign). RPBE met it. Trends between faces are barely tested. No measured case had a halogen, a precursor or a large ligand, or was on Mo or a silicide.", "A random 162 steps were searched again on PET-MAD alone, about three times as hard and from another seed. In rev-vdW-DF2 its top was over 0.1 eV lower (about 14% of a typical barrier) in 24, and that much higher in 11. Only 10 of the lower ones were converged saddles that lead to the products, and those were at most 0.5 eV lower.", "As a test of the program alone, VASP made r²SCAN+rVV10 single points on the same structures for 1099 steps of smaller fragments without spin. Its barriers differed from our DFT code's by a mean 0.004 eV (0.6% of their mean size), and by at most 0.03."], "outcome": "The top is a saddle that was converged on DFT's forces, with a negative curvature along its mode. DFT relaxations from its two sides gave the structures before and after it. Those could stop at 0.05 eV/Å, so either may be a shelf and no true minimum.", "top_above_the_reactants_eV": {"rev-vdW-DF2": 1.44, "r²SCAN+rVV10": 1.47, "optB88-vdW": 1.46, "RPBE": 1.45, "range": "0.03 eV, 2% of their mean size (0.03 eV without RPBE)"}, "reaction_energy_eV": {"rev-vdW-DF2": 0.4, "r²SCAN+rVV10": 0.45, "optB88-vdW": 0.38, "RPBE": 0.34, "range": "0.11 eV, 28% of their mean size (0.07 eV without RPBE)", "signs": "agree"}, "rates": {"about": "By transition-state theory, at kT/h over the highest in free energy of the top and the two sides, with no tunnelling, diffusion or count of equivalent paths. Where two fragments meet, a constant is per site, and is to be multiplied by both coverages. The adsorbate's atoms vibrate harmonically on a rigid slab, with imaginary modes and those under 50 cm⁻¹ raised to that, which understates the entropy of what is loosely bound.", "°C": [200, 300, 400], "forward": {"rev-vdW-DF2_zero_point_change_to_the_top_eV": -0.07, "rev-vdW-DF2_prefactor_over_the_top_at_300_°C_per_s": "5.9e+12", "log10_rate_constant_per_s": {"rev-vdW-DF2": [-1.9, 0.7, 2.5], "r²SCAN+rVV10": [-2.2, 0.4, 2.3], "optB88-vdW": [-2.0, 0.6, 2.5], "RPBE": [-2.0, 0.6, 2.5], "range": [0.3, 0.3, 0.2], "range_without_RPBE": [0.3, 0.3, 0.2]}}, "backward": {"rev-vdW-DF2_zero_point_change_to_the_top_eV": -0.02, "rev-vdW-DF2_prefactor_over_the_top_at_300_°C_per_s": "1.1e+13", "log10_rate_constant_per_s": {"rev-vdW-DF2": [2.0, 4.0, 5.4], "r²SCAN+rVV10": [2.3, 4.2, 5.5], "optB88-vdW": [1.6, 3.7, 5.1], "RPBE": [1.3, 3.4, 4.9], "range": [1.0, 0.8, 0.6], "range_without_RPBE": [0.7, 0.5, 0.4]}}}, "in_rev-vdW-DF2": {"apart": {"CHCC*": "C to 1 Si and 2 Ta; C to 2 Ta; C to 1 Si and 1 Ta", "CH*": "C to 2 Si and 1 Ta", "C2*": "C to 1 Si and 2 Ta; C to 2 Si and 1 Ta"}, "along_the_path": {"before": {"eV_against_the_top_on_the_structures_mesh": -1.24, "parting_C2–C3_Å": 1.43, "bonded": "C to 1 Si and 2 Ta; C to 2 Ta; C to 1 Si and 1 Ta"}, "top": {"eV_against_the_top_on_the_structures_mesh": 0.0, "parting_C2–C3_Å": 2.0, "bonded": "C to 1 Si and 2 Ta (×2); C to 2 Si and 1 Ta"}, "after": {"eV_against_the_top_on_the_structures_mesh": -0.47, "parting_C2–C3_Å": 2.84, "bonded": "C to 1 Si and 2 Ta; C to 1 Si and 1 Ta; C to 2 Si and 1 Ta"}}, "at_the_top": {"bonds_to_the_slab_Å": {"C1–Si(s)": [1.87], "C1–Ta(s)": [2.18, 2.42], "C2–Si(s)": [2.07], "C2–Ta(s)": [2.38, 2.45], "C3–Si(s)": [1.86, 2.05], "C3–Ta(s)": [2.29]}, "own_bonds_Å": {"C1–C2": 1.36, "C3–H4": 1.1}, "bader_charge_e": -3.19, "bader_charges_e": {"C1": -1.14, "C2": -0.72, "C3": -1.42, "H4": 0.09}, "work_function_eV": {"clean": 4.94, "with_it": 4.73}, "d_band_centre_of_the_bonded_atoms_when_clean_eV": 0.59, "largest_move_of_a_slab_atom_Å": 0.75, "wavenumbers_cm-1": "438i 293 351 414 441 478 535 633 831 882 1342 3021", "structure_Å": "C1 0.00 0.00 0.10; C2 0.39 1.30 0.20; C3 -1.16 2.55 0.26; H4 -1.06 2.48 1.35; Ta(s) -1.32 1.17 -1.56; Ta(s) 1.70 -0.04 -1.27; Si(s) -1.40 -1.22 -0.10; Si(s) 2.09 2.38 -0.27; Si(s) -0.51 4.02 -0.67; Si(s) -3.19 2.38 0.01"}}, "notes_on_the_results": {"doubts": ["CHCC* moves an atom of the slab by 1.01 Å, so it doesn't simply lie on the face as that was cut."]}, "run_times": ["a search for a fragment's poses with the learned potential PET-MAD (91 atoms): 431 s on 16 vCPUs (AMD EPYC).", "a search for a step's saddles with the learned potential PET-MAD (91 atoms): 697 s on 16 vCPUs (AMD EPYC).", "rev-vdW-DF2 search for a saddle and its ends in our DFT code, with the learned potential PET-MAD choosing the steps (91 atoms): 532 s on 16 vCPUs (AMD EPYC).", "rev-vdW-DF2 relaxation of a slab in our DFT code (87 atoms): 36 s on 16 vCPUs (AMD EPYC).", "rev-vdW-DF2 single point on a slab in our DFT code, with a search for lower electronic states, 3 runs (87 to 91 atoms): 24 to 280 s each on 16 vCPUs (AMD EPYC).", "r²SCAN+rVV10 single point on a slab in our DFT code, with a search for lower electronic states, 2 runs (87 to 91 atoms): 109 to 692 s each on 16 vCPUs (AMD EPYC, Intel Xeon).", "optB88-vdW single point on a slab in our DFT code, with a search for lower electronic states, 2 runs (87 to 91 atoms): 45 to 78 s each on 16 vCPUs (AMD EPYC).", "RPBE single point on a slab in our DFT code, with a search for lower electronic states, 2 runs (87 to 91 atoms): 39 to 99 s each on 16 vCPUs (AMD EPYC).", "searches for saddles and their ends with a learned potential, and not DFT (91 atoms): 21 s on one shared H100.", "rev-vdW-DF2 force constants of an adsorbate by finite differences in our DFT code (91 atoms): 979 s on 16 vCPUs (Intel Xeon)."]}